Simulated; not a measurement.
{"formula": "Pt5Cu", "space_group": "Cmmm", "property": "Bader charges", "method": {"name": "r²SCAN, with Bader's analysis of the density", "program": "our DFT code", "known_error": "In our tests on over 100 crystals, our DFT code's and VASP's mean charges of an element differed by 0.01 e in the median, and by about 0.3 e at most, in perchlorates, where our DFT code's match a calculation with all the electrons."}, "notes": ["A Bader charge is not an oxidation state: in a salt it's usually smaller, and in an alloy it also counts how the atoms share the space.", "Our own script averages the atoms' charges, and gives any maximum of the density on a bond between two like atoms of a non-metal or metalloid to those atoms.", "Electrons between the atoms, as in an electride, count as an atom's unless the density has a maximum there.", "The values leave out spin–orbit coupling."], "structure": {"cell": {"a": 3.885, "b": 11.701, "c": 3.883}, "sites": [["Pt", "2a", 0, 0, 0], ["Pt", "4i", 0, 0.3342, 0], ["Pt", "4j", 0, 0.1603, 0.5], ["Cu", "2c", 0.5, 0, 0.5]], "relaxed_in": "r²SCAN", "starting_structure": "a calculated one from the Alexandria database"}, "values": {"mean_charges_e": {"Pt": -0.1, "Cu": 0.5}, "mean_basin_volumes_Å3": {"Pt": 15.7, "Cu": 9.8}}, "ground_state": {"method": "r²SCAN", "program": "our DFT code", "energy_above_hull_meV_per_atom": 6, "magnetic_order": "none"}, "run_times": {"this_property": ["Our DFT code, r²SCAN single point with Bader charges (6 atoms, 972 k-points): 23 s on 4 vCPUs (AMD EPYC)."]}}